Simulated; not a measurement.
{"formula": "Ba3Mo2O8", "space_group": "C2", "property": "dielectric response", "method": {"name": "r²SCAN+U (U = 2.7 eV on Mo) finite displacements for the vibrations and the Born charges, by forces and Berry phases, and HSE06 perturbation theory for the electronic permittivity, at 0 K, in its magnetic order", "program": "dft", "known_error": "In our tests of this method on magnetic insulators in which HSE06 gave a value, most of them with a U, the electronic permittivity was typically 5% from the measured one (12 crystals, whose mean errors reached 10%), and the static one typically 7% (15, many measured at room temperature, whose mean errors reached 21%), but no tested crystal had a moment on a 4d or 5d metal."}, "notes": ["Perturbation theory here doesn't take r²SCAN with spin, so the electronic permittivity is HSE06's, on the same structure.", "The indices and the reflectance, at normal incidence, hold well below the gap and above the vibrations, and the polarisability is by Clausius and Mossotti's relation. A single permittivity is a mean over directions, and the single index and the reflectance follow from the mean electronic permittivity. The principal indices are listed lowest first, and the birefringence is their spread.", "Tensors have x along a and y in the plane of a and b, and a Born tensor is that of the atom at its site's listed position, with a row for each direction of the field. An element's sites are numbered in the structure's order.", "The listed frequencies are harmonic, at Γ and transverse, with each degenerate set given once. Stability away from Γ wasn't calculated.", "The static permittivity is for a cell that keeps its shape, so it leaves out any part from a piezoelectric strain.", "The remaining notes are on the crystal's structure and ground state.", "The gap in r²SCAN+U may be too narrow, but a U on Mo or W can also open a gap in a crystal that is really a metal.", "r²SCAN+U can choose the wrong magnetic order, or give one to a crystal that really has none.", "A U can give moments to a compound with one d electron that really has none, as it does the metal SrVO₃, and VO₂, whose ions really pair.", "With a U, an order of the d orbitals can distort a crystal far more than it really does."], "structure": {"cell": {"a": 10.433, "b": 5.952, "c": 7.898, "beta": 116.34}, "sites": [["Ba", "2a", 0, 0, 0], ["Ba", "4c", 0.2041, 0.9668, 0.6057], ["Mo", "4c", 0.0984, 0.4679, 0.7875], ["O", "4c", 0.0129, 0.7207, 0.298], ["O", "4c", 0.0341, 0.2411, 0.3117], ["O", "4c", 0.1926, 0.369, 0.0314], ["O", "4c", 0.2319, 0.4694, 0.6945]], "relaxed_in": "r²SCAN+U (U = 2.7 eV on Mo)", "starting_structure": "a calculated one from the Open Quantum Materials Database"}, "values": {"static_permittivity": 19.6, "electronic_permittivity": 3.75, "ionic_permittivity": 15.9, "refractive_index": 1.94, "principal_refractive_indices": [1.929, 1.934, 1.947], "birefringence": 0.018, "reflectance_below_the_gap": 0.102, "electronic_polarisability_Å3_per_formula_unit": 25.1, "static_permittivity_tensor": [[21.3, 0, 1.0], [0, 24.7, 0], [1.0, 0, 13.0]], "electronic_permittivity_tensor": [[3.74, 0, 0.03], [0, 3.74, 0], [0.03, 0, 3.77]], "born_charges_e": [{"site": "Ba1", "mean": 2.76, "tensor": [[2.93, 0, 0.01], [0, 2.9, 0], [-0.07, 0, 2.45]]}, {"site": "Ba2", "mean": 3.05, "tensor": [[2.82, -0.07, 0.01], [0.04, 2.79, -0.1], [-0.05, -0.26, 3.54]]}, {"site": "Mo", "mean": 4.05, "tensor": [[3.82, 0.09, 0.24], [0.13, 4.07, -0.55], [0.37, -0.34, 4.25]]}, {"site": "O1", "mean": -2.14, "tensor": [[-1.85, -0.86, -0.43], [-0.87, -2.95, -0.7], [-0.37, -0.47, -1.62]]}, {"site": "O2", "mean": -2.14, "tensor": [[-1.99, 0.73, -0.41], [0.8, -2.51, 0.58], [-0.51, 0.68, -1.92]]}, {"site": "O3", "mean": -2.02, "tensor": [[-1.14, -0.11, -0.1], [-0.07, -1.37, 0.62], [-0.22, 0.7, -3.54]]}, {"site": "O4", "mean": -2.18, "tensor": [[-3.13, -0.03, 0.69], [0.05, -1.48, -0.09], [0.82, -0.15, -1.93]]}], "infrared_active_frequencies_cm-1": [40, 67, 74, 77, 83, 89, 94, 96, 100, 103, 118, 125, 130, 140, 149, 158, 174, 202, 221, 240, 252, 267, 273, 292, 305, 305, 341, 377, 661, 670, 704, 710, 712, 716, 832, 834], "permittivity_that_each_adds": [0.15, 2.48, 1.26, 0.89, 2.94, 0.11, 0.07, 0.0, 1.01, 1.15, 1.25, 0.15, 0.03, 1.39, 0.41, 0.01, 0.03, 0.04, 0.16, 0.27, 0.42, 0.02, 0.55, 0.0, 0.01, 0.01, 0.01, 0.02, 0.11, 0.25, 0.02, 0.36, 0.1, 0.24, 0.0, 0.0], "other_optical_frequencies_cm-1": [], "highest_polar_longitudinal_frequency_cm-1": 838}, "ground_state": {"method": "r²SCAN+U", "program": "dft", "energy_above_hull_meV_per_atom": 73, "magnetic_order": "antiferromagnetic"}, "notes_on_the_results": {"notes": ["Of the 15.9 that the ions add to the mean permittivity, 2.94 comes from the vibration at 83 cm⁻¹ (kinetic energy 58% Ba, 27% O and 14% Mo), 2.48 from that at 67 cm⁻¹ (71% Ba and 23% O) and 1.39 from that at 140 cm⁻¹ (50% O, 30% Ba and 20% Mo). The lowest vibration that adds 0.1 or more is at 40 cm⁻¹ (60% O and 36% Ba), and adds 0.15. The polar vibrations' mean frequency, weighted by what each adds and taken over inverse squares, is 92 cm⁻¹.", "The lowest optical vibration's kinetic energy is 60% O and 36% Ba, and the highest one's 100% O.", "For comparison, the crystal was relaxed again and calculated wholly in PBEsol, with a U of 4.38 eV on Mo. Its volume there is 3.0% smaller. Its gap on the k-mesh is then 1.55 eV. That gives a mean electronic permittivity of 4.33 and a static one of 24.2, with the lowest vibration at 36 cm⁻¹. That relaxation, and any run in PBEsol with phonons or Berry phases, count in this record's times, but not in its values.", "The remaining notes are on the crystal's structure and ground state.", "The crystal's relaxation began in space group R-3m with 13 atoms in the primitive cell, and didn't keep that symmetry."]}, "run_times": {"this_property": ["r²SCAN+U finite-difference Γ-point phonons with their ground state (26 atoms, 36 k-points, spin-polarised): 89 min on 16 vCPUs (AMD EPYC).", "r²SCAN+U single point with Berry-phase polarisation, 40 runs (26 atoms, 75 k-points, spin-polarised): 3.0 to 6.3 min each on 16 vCPUs (AMD EPYC), summing to 2.8 h.", "HSE06 single point (26 atoms, 15 k-points, spin-polarised): 7.0 min on 16 vCPUs (AMD EPYC).", "HSE06 DFPT permittivity and Born charges with their ground state (26 atoms, 15 k-points, spin-polarised): 46 min on 32 vCPUs (AMD EPYC).", "PBEsol+U single point, 3 runs (26 atoms, spin-polarised): from 15 s (24 k-points) to 99 s (98 k-points) on 4 vCPUs (Intel Xeon), summing to 2.4 min.", "PBEsol+U search for the lowest filling of the orbitals (26 atoms, 9 k-points, spin-polarised, light settings): 80 s on 4 vCPUs (AMD EPYC 9R14).", "PBEsol+U relaxation (26 atoms, 24 k-points, spin-polarised, 9 steps): 66 s on 4 vCPUs (Intel Xeon 6975P-C).", "PBEsol+U single point with band energies (26 atoms, 98 k-points, bands at 52 k-points, spin-polarised): 33 s on 16 vCPUs (AMD EPYC).", "PBEsol+U single point with band energies (26 atoms, 98 k-points, bands at 48 k-points, spin-polarised): 94 s on 4 vCPUs (AMD EPYC 9R45).", "PBEsol+U DFPT Γ-point phonons, permittivity and Born charges with their ground state (26 atoms, 36 k-points, 48-point k-mesh for the field's response in a reduced basis, spin-polarised): 57 min on 16 vCPUs (AMD EPYC).", "Together these used 110 vCPU-hours."]}}